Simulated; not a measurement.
{"formula": "ScRu", "space_group": "Imma", "property": "Bader charges", "method": {"name": "r²SCAN, with Bader's analysis of the density", "program": "our DFT code", "known_error": "In our tests on over 100 crystals, our DFT code's and VASP's mean charges of an element differed by 0.01 e in the median, and by about 0.3 e at most, in perchlorates, where our DFT code's match a calculation with all the electrons."}, "notes": ["A Bader charge is not an oxidation state: in a salt it's usually smaller, and in an alloy it also counts how the atoms share the space.", "Our own script averages the atoms' charges, and gives any maximum of the density on a bond between two like atoms of a non-metal or metalloid to those atoms.", "Electrons between the atoms, as in an electride, count as an atom's unless the density has a maximum there."], "values": {"mean_charges_e": {"Sc": 1.43, "Ru": -1.43}, "mean_basin_volumes_Å3": {"Sc": 10.6, "Ru": 22.6}}, "structure": {"cell": {"a": 3.183, "b": 4.356, "c": 9.577}, "sites": [["Sc", "4e", 0, 0.25, 0.1133], ["Ru", "4e", 0, 0.25, 0.6356]], "relaxed_in": "r²SCAN", "starting_structure": "a calculated one from the Alexandria database"}, "ground_state": {"method": "r²SCAN", "program": "our DFT code", "energy_above_hull_meV_per_atom": 97, "magnetic_order": "none"}, "notes_on_the_results": {"notes": ["The remaining notes are on the crystal's structure and ground state.", "The crystal lies 97 meV per atom above another structure of this formula, a measured one (COD 1523180) in space group Pm-3m."]}, "run_times": {"this_property": ["Our DFT code, r²SCAN single point with Bader charges (4 atoms, 3,087 k-points): 39 s on 4 vCPUs (Intel Xeon)."]}}